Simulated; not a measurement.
{"property": "XPS core-level shifts at a defect", "host": "diamond", "formula": "C", "space_group": "Fd-3m", "defect": "Ge on a site of C next to Mg on a site of C", "symbol": "Ge_C–Mg_C(0)", "charge": 0, "series": ["Core-level shifts of Ge in diamond", "Core-level shifts of Mg in diamond", "Core-level shifts of the host's atoms around a guest on a site of C next to Mg on a site of C in diamond"], "method": "Every value is calculated by DFT, and not measured, in the plane-wave PAW program VASP 6.6.1. The cell has 216 sites, on a lattice from r²SCAN in our DFT code, with one mean-value k-point, a cutoff of 410 eV, a finer grid for the density than usual and the PAW files C, Ge_d_GW and Mg_GW. The start is the lowest state of this charge in an earlier search of many sites, shapes and spins, in r²SCAN and HSE06. Its relaxation is in the meta-GGA r²SCAN, as a closed shell. That state's bonds, charges and core levels are used to choose at most three atoms, within 5.5 Å of the defect. On that structure, r²SCAN, the screened hybrid HSE06 and the GGA PBEsol give each one's binding energy as the difference of two total energies (ΔSCF), without and with a whole core hole. Its electron leaves the cell, the valence electrons relax, and the atoms and the other core electrons are held. The hole has no spin, and there is no spin–orbit coupling. Such an energy holds a constant of the PAW file, so only its shift is given, from a reference in the same supercell. Our own code aligns each cell with the perfect one by its far atoms' core levels, and takes out the potential of a charged defect's images, as Kumagai and Oba's point charges (Phys. Rev. B 89, 195205) in the crystal's calculated static permittivity. The warm-ups start from neutral atoms' density, which in a charged cell draws a harmless warning from VASP's mixer (BRMIX).", "definitions": "A positive shift is to a higher binding energy. It's that between two peaks of one sample, with one Fermi level, in the limit of few defects. A defect that moves the Fermi level also moves all the peaks together, which isn't counted. A charged defect's own potential is counted, with no screening by free carriers or by a nearby defect of the other sign. The initial-state part is from the Kohn–Sham core level in the ground state, and the screening part is the rest, which is negative where the electrons screen the hole better than at the reference. The final state is the one that an SCF with a closed shell reached, and there are no satellites, widths or intensities. Few atoms lie beside a dilute defect, so a shift doesn't show that its peak could be seen. A small v is a vacancy.", "lab_check": "This method missed its lab check, whose mark was a mean miss of 25%. On 36 shifts of a host's atom with one or two known bonds changed, r²SCAN's mean miss was 0.63 eV, or 56% of the measured shifts' mean size (59% in HSE06 and 52% in PBEsol). Of the 34 that were measured at 0.3 eV or more, it gave 33 the right sign and 1 almost no shift, but it gave the smaller shift of Si–H in silicon the wrong sign. All are lines of O, C, Si, Ge or As, so no metal's line was checked, and none was measured at a lone defect in a bulk crystal. They are of the same bond at a surface, at an interface or in a film, where its strain, screening and charge differ. Our shift was too large in 13 of the 14 where our defect was charged (mostly O–H), and too small in 15 of the 22 where it was neutral. On 6 shifts between two forms of a guest, mostly in heavily doped or implanted samples, r²SCAN's mean miss was 2.55 eV (89%), with every sign right. Most of that miss is from two shifts in SiO₂ between forms of opposite charge, which it made about 2.5 times too large.", "known_error": "In our tests in r²SCAN, a cell about twice as large moved 35 shifts at 16 charged defects by a mean 0.02 eV (1.5% of their mean size) and at most 0.08, and 12 shifts at 6 neutral ones by a mean 0.04 eV (6%) and at most 0.15, at a deep defect in silicon. A cutoff of 600 eV with harder PAW files for the light elements moved 20 shifts by a mean 0.01 eV (0.7%). Like atoms' core levels in the perfect cells differ by up to 0.04 eV, and mostly by under 0.01, so a shift of under 0.1 eV means little. Searching 61 defects again, with three times the random moves, found a lower state at 7 of their 183 stable charges (4%).", "notes": ["A list of an atom's neighbours stops at twelve or fourteen, and may skip mere contacts, so more atoms can lie within its range of lengths.", "With one k-point, atoms that should be alike beside a deep defect in silicon can differ in their places and shifts, and the most shifted of them is the one given. This host has shown the same error.", "In our test on one pair of gas molecules, the frozen core of this PAW file for Mg made the Mg 2p shift 13% larger than all-electron ΔSCF's in PySCF."], "lines": [{"line": "Ge 2p", "atom": "Ge1", "which": "the defect's own Ge", "neighbours_in_r²SCAN": "6 C at 1.86 to 2.33 Å and 1 Mg at 2.22 Å", "against": "the line of Ge_C(0) in the same crystal", "shift_eV": {"r²SCAN": -0.14, "HSE06": 0.0, "PBEsol": -0.18}, "agreement_between_methods": "The three methods don't settle the sign, as at least one is within 0.1 eV of zero. They span 0.18 eV, or 169% of their mean size.", "parts_in_r²SCAN_eV": {"initial_state": -0.11, "screening": -0.03}, "alignment_and_images_included_in_r²SCAN_eV": 0.01, "reference_sites_in_r²SCAN": [{"neighbours": "4 C at 1.77 Å"}]}, {"line": "Mg 2p", "atom": "Mg2", "which": "the defect's own Mg", "neighbours_in_r²SCAN": "9 C at 1.83 to 2.12 Å and 1 Ge at 2.22 Å", "against": "the line of Mg_C(-2) in the same crystal", "shift_eV": {"r²SCAN": 4.71, "HSE06": 4.83, "PBEsol": 4.55}, "agreement_between_methods": "The three methods agree on the sign. They span 0.28 eV, or 6% of their mean size.", "parts_in_r²SCAN_eV": {"initial_state": 4.6, "screening": 0.11}, "alignment_and_images_included_in_r²SCAN_eV": 1.29, "reference_sites_in_r²SCAN": [{"neighbours": "14 C at 1.83 to 2.56 Å"}]}, {"line": "C 1s", "atom": "C4", "which": "the C whose bonds the defect changes most, or one of several such, which is on or near a site of its own, 1.8 Å from the nearest part of the defect", "neighbours_in_r²SCAN": "3 C at 1.48 to 1.63 Å, 1 Mg at 1.83 Å and 1 Ge at 2.33 Å", "against": "the line of C in the perfect crystal", "shift_eV": {"r²SCAN": -1.88, "HSE06": -1.89, "PBEsol": -1.81}, "agreement_between_methods": "The three methods agree on the sign. They span 0.08 eV, or 4% of their mean size.", "parts_in_r²SCAN_eV": {"initial_state": -1.54, "screening": -0.34}, "alignment_and_images_included_in_r²SCAN_eV": 0.07, "reference_sites_in_r²SCAN": [{"neighbours": "4 C at 1.54 Å"}]}], "structure_in_r²SCAN": {"shape": "One Ge lies 0.40 Å from a 4-fold site of C, with 6 C at 1.86 to 2.33 Å and 1 Mg at 2.22 Å. One Mg lies between the sites, with 9 C at 1.83 to 2.12 Å and 1 Ge at 2.22 Å. A 4-fold site of C is empty, 1.14 Å from the Ge and 1.08 Å from the Mg. Those two atoms are 2.22 Å apart.", "largest_force_eV_per_Å": 0.02, "triplet_above_the_closed_shell_at_this_structure_and_k_point_eV": 3.21, "nearest_and_most_shifted_atoms": {"columns": "atom, x, y and z (Å from the defect's middle), and initial-state shift (eV; C 1s, Ge 2p and Mg 2p) from its own site in the perfect crystal, or for one of the defect's own atoms from its reference", "rows": ["Ge1 -0.647 0.648 -0.647 -0.11", "Mg2 0.635 -0.633 0.634 +4.60", "C3 -1.134 -0.962 0.963 -1.52", "C4 0.966 -0.964 -1.133 -1.54", "C5 0.963 1.135 0.963 -1.52", "C6 -1.832 -0.155 -1.832 -1.35", "C7 0.156 1.833 -1.832 -1.35", "C8 -1.833 1.834 0.155 -1.35", "C9 1.850 0.083 1.850 +0.90", "C10 -0.082 -1.848 1.850 +0.90", "C11 1.850 -1.849 -0.083 +0.89", "C12 2.722 -0.885 0.886 +0.86", "C13 0.887 -2.720 0.886 +0.86", "C14 0.886 -0.885 2.722 +0.86", "C15 0.018 -1.840 -1.852 -0.20", "C16 -1.853 -1.841 0.018 -0.19"]}, "references": {"Ge_C(0)": "One Ge lies on a 4-fold site of C, with 4 C at 1.77 Å.", "Mg_C(-2)": "One Mg lies on a 4-fold site of C, with 12 C at 1.83 to 2.56 Å."}, "primitive_cell_Å": ["0.0000 1.7799 -1.7799", "-1.7799 -1.7799 0.0000", "0.0000 1.7799 1.7799"], "supercell_matrix": [[-3, 0, 3], [-3, 0, -3], [-3, -6, -3]], "nearest_image_Å": 10.7}, "run_times": ["r²SCAN relaxation in VASP, with core levels and a triplet's single point, 3 runs (216 atoms): 290 to 454 s each on 16 vCPUs (AMD EPYC, Intel Xeon).", "r²SCAN relaxation of the perfect cell in VASP, with core levels (216 atoms): 132 s on 16 vCPUs (AMD EPYC).", "r²SCAN single point in VASP, and its Bader charges in critic2 (216 atoms): 308 s on 16 vCPUs (AMD EPYC).", "r²SCAN single points without a core hole and with each, in VASP, from a semilocal warm-up, 4 runs (216 atoms): 161 to 743 s each on 16 vCPUs (AMD EPYC, Intel Xeon).", "HSE06 single point without a core hole, in VASP, from a semilocal warm-up, 4 runs (216 atoms): 305 to 440 s each on 16 vCPUs (AMD EPYC, Intel Xeon).", "HSE06 single point with a core hole, in VASP, from a semilocal warm-up, 6 runs (216 atoms): 324 to 566 s each on 16 vCPUs (AMD EPYC, Intel Xeon).", "PBEsol single points without a core hole and with each, in VASP, from a semilocal warm-up, 4 runs (216 atoms): 110 to 206 s each on 16 vCPUs (AMD EPYC, Intel Xeon).", "PBEsol single point without a core hole, in VASP, from a semilocal warm-up (216 atoms): 38 s on 16 vCPUs (Intel Xeon)."]}